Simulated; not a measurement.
{"formula": "Cs2O", "space_group": "R-3m", "property": "point defect", "of": {"defect": "interstitial Cu"}, "method": {"name": "DD-RSH-CAM supercell at one k-point, with the atoms held where r²SCAN+rVV10 left them after a search in PBEsol, and corrected for its size", "program": "VASP 6.6.1, with our DFT code for the band gap and the permittivities, and pydefect 0.10.1 for the correction"}, "notes": ["Charges from +3 to −1 were calculated, in a supercell of 48 atoms whose images lie 11.5 Å apart. There, at one mean-value k-point, away from Γ, VASP relaxed 18 defect structures with PBEsol, and then, with r²SCAN+rVV10, the best at each charge that the defect held. A relaxation stops, often at its first step in the second functional, once it is predicted to gain under 4 meV more in the first or 8 meV in the second, and that gain is counted. One that runs out of steps may have up to 50 meV left. The size correction (after Kumagai and Oba) uses a static permittivity of 5.5 to 13.6 by axis.", "VASP then ran DD-RSH-CAM on six of the defect's structures and on the perfect cell, with the atoms held. Those are the states that were stable in r²SCAN or might become so, with any other spin that lay lowest in PBEsol but that neither of the two could hold, and the hybrid hasn't tested any other charge. The valence-band top is the perfect cell's highest level, moved by r²SCAN's step from its k-point to the true top, and the gap of 3.4 eV is DD-RSH-CAM's by our DFT code. DD-RSH-CAM's share of exact exchange falls from 100% at short range to 24% at long range, which is the inverse of the crystal's electronic permittivity, and is half way between at 0.4 Å.", "The remaining notes are on the crystal's structure and ground state.", "The gap in r²SCAN+rVV10 is typically 20 to 30% too narrow, by our tests."], "caution": "Some of these results are doubtful; see the notes after them.", "values": {"stable_charges": null, "transition_levels": null}, "structure": {"cell": {"a": 4.132, "c": 19.421}, "sites": [["Cs", "6c", 0, 0, 0.2553], ["O", "3a", 0, 0, 0]], "relaxed_in": "r²SCAN+rVV10", "starting_structure": "a measured one from the Crystallography Open Database"}, "ground_state": {"method": "r²SCAN+rVV10", "program": "our DFT code", "energy_above_hull_meV_per_atom": 0, "magnetic_order": "none"}, "notes_on_the_results": {"notes": ["Its levels in DD-RSH-CAM aren't settled, since at a charge of 0 a carrier has a wide orbital, which in so small a cell gains up to 0.4 eV too much by exchange with itself.", "Counting from the valence-band top, the study from r²SCAN+rVV10's energies, in HSE06's gap of 2.3 eV, has (+3/+2) at 0.00 eV; (+2/+1) at 1.12 eV; (+1/0) shallow, about 0.05 eV from the conduction-band bottom by a hydrogen-like model. That puts (+3/+2) 2.26 eV and (+2/+1) 1.15 eV below HSE06's conduction-band bottom.", "These further numbers aren't settled. By DD-RSH-CAM's own states, at +3, +2, +1, 0 and −1, (+3/+2) lies 0.08 eV above the valence-band top, and (+2/0) lies 0.67 eV below the conduction-band bottom. The energy of so spread an electron depends on the cell. At its one k-point, the perfect crystal's lowest empty level lies 0.54 eV above the conduction-band bottom, and the electron gains up to 0.38 eV by exchange with itself."], "on_the_method": {"known_error": "This sort of defect wasn't checked systematically, but donors' levels deeper than 0.1 eV were 0.4 eV from measured ones on average, and anion vacancies' 0.2 eV."}}, "run_times": {"this_property": ["Our DFT code, r²SCAN DFPT permittivity and Born charges with their ground state (3 atoms, 196 k-points, further k-points of its own for the field's response): 18 s on 4 vCPUs (AMD EPYC).", "Our DFT code, RPA@r²SCAN dielectric matrix at one q-point with its ground state (3 atoms, 4 k-points, 859 empty bands, 150 eV screening cutoff): 9 s on 4 vCPUs (AMD EPYC).", "Our DFT code, DD-RSH-CAM single point (3 atoms, 108 k-points): 12 s on 16 vCPUs (AMD EPYC).", "Our DFT code, DD-RSH-CAM's screened stand-in single point with band energies (3 atoms, 108 k-points, bands at 1 k-point): 13 s on 16 vCPUs (AMD EPYC).", "Our DFT code, r²SCAN single point, 2 runs (3 atoms): 4 s (108 k-points) and 6 s (500 k-points) on 4 vCPUs (AMD EPYC).", "Our DFT code, r²SCAN single point with band energies, 3 runs (3 atoms, 108 k-points): from 4 s (bands at 11 k-points) to 5 s (bands at 19 k-points) on 4 vCPUs (AMD EPYC), summing to 14 s.", "Our DFT code, HSE06 single point with band energies (3 atoms, 108 k-points, bands at 1 k-point): 6 s on 16 vCPUs (AMD EPYC).", "Our DFT code, r²SCAN single point with band energies (3 atoms, 196 k-points, bands at 4 k-points): 3 s on 4 vCPUs (AMD EPYC 9R45).", "Our DFT code, r²SCAN DFPT Γ-point phonons, permittivity and Born charges with their ground state (3 atoms, 196 k-points, further k-points of its own for the field's response): 29 s on 4 vCPUs (Intel Xeon Platinum 8488C).", "pydefect, finite-size charge corrections, 23 runs: 1 to 3 s each on 4 vCPUs, summing to 47 s.", "Its runs, timed or not, include those on the perfect crystal, and the semilocal search for the defect's structures."]}}